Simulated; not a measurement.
{"formula": "SrZnO2", "space_group": "Pnma", "property": "point defect", "of": {"defect": "La on Sr's site"}, "method": {"name": "r²SCAN supercell at one k-point, searched from several starting structures in PBEsol, corrected for its size, and set against HSE06's band edges", "program": "VASP 6.6.1, with our DFT code for the band edges and the permittivity, and pydefect 0.10.1 for the correction"}, "notes": ["Charges from +1 to −1 were calculated, in a supercell of 96 atoms whose images lie 11.6 Å apart. There, at one mean-value k-point, away from Γ, VASP relaxed 17 defect structures with PBEsol, and then, with r²SCAN, the best at each charge that the defect held. A relaxation stops, often at its first step in the second functional, once it is predicted to gain under 4 meV more in the first or 8 meV in the second, and that gain is counted. One that runs out of steps may have up to 50 meV left. The size correction (after Kumagai and Oba) uses a static permittivity of 12.0 to 15.2 by axis.", "Only the nearest neighbours are listed, so longer bonds may be left out.", "The remaining notes are on the crystal's structure and ground state.", "The gap in r²SCAN is typically 20 to 30% too narrow, by our tests."], "caution": "Some of these results are doubtful; see the notes after them.", "values": {"stable_charges": null, "transition_levels": null, "formation_energy_with_fermi_level_at_valence_band_top_eV": null, "formation_energy_with_fermi_level_in_mid_gap_eV": null}, "structure": {"cell": {"a": 5.818, "b": 3.337, "c": 11.331}, "sites": [["Sr", "4c", 0.1924, 0.25, 0.131], ["Zn", "4c", 0.2934, 0.25, 0.8688], ["O", "4c", 0.0489, 0.25, 0.7418], ["O", "4c", 0.2619, 0.25, 0.4585]], "relaxed_in": "r²SCAN", "starting_structure": "a measured one from the Crystallography Open Database"}, "ground_state": {"method": "r²SCAN", "program": "our DFT code", "energy_above_hull_meV_per_atom": 0, "magnetic_order": "none"}, "notes_on_the_results": {"notes": ["The band edges are HSE06's, by our DFT code, 3.8 eV apart. Aligned by the mean electrostatic potential, HSE06's valence-band top lies 0.82 eV below r²SCAN's, and its conduction-band bottom 0.24 eV above r²SCAN's, whose gap is 2.78 eV with the supercell's settings. Unless it is said below, a deep level stays put while those edges move, so its depth changes by that edge's shift.", "The defect's levels aren't settled, since at a charge of −1 a run didn't finish or didn't settle.", "The study goes on without counting those runs of the defect, so none of the numbers below is settled. That leaves no calculated state at a charge of −1, though one there may be stable. It may lie far lower, so any formation energy below may be far too high, and any charge beyond those that were calculated is a guess. As the Fermi level rises through the gap, the defect's charge goes from +1 to 0. (+1/0) is shallow: no deeper state of its electron was found, and a hydrogen-like model with a calculated band mass of 0.34 free-electron masses binds it by roughly 0.027 eV.", "At a charge of +1, it has 7 O at 2.47 to 2.60 Å and 1 Zn at 3.05 Å, where Sr had 7 O at 2.57 to 2.70 Å and 1 Zn at 3.03 Å.", "Formation energy, not settled: −0.45 eV with the Fermi level in mid-gap (−2.37 eV at the valence-band top and 1.44 eV at the conduction-band bottom), under the conditions of growth that favour the defect most, with chemical potentials, counted from the elements at 0 K, of −4.33 eV for La and −2.76 eV for Sr, in equilibrium with solid ZnO from the Materials Project, solid La₂O₃ from the Materials Project and solid Sr₄Zn₅₁ from the Materials Project. Where the energy is below zero, the defect would form until it had moved the Fermi level.", "At a charge of −1 at least one starting structure didn't settle, or rearranged the whole cell, and is left out. Where La has a partly filled d or f shell, its levels are less sure, since r²SCAN misplaces such a shell. At a charge of −1 the extra electrons spread widely from each of the search's usual starting structures that settled in PBEsol, whose conduction band lies too low. So four distorted starting structures were relaxed again at a k-point where that band lies 0.54 eV higher. None gave a settled structure with those electrons localised in the gap. A DX centre isn't ruled out.", "The remaining notes are on the crystal's structure and ground state.", "Learned potentials relaxed some other structures of this formula and put them higher, and DFT didn't calculate them, so one may still be lower."], "on_the_method": {"known_error": "Twenty donors' levels were 0.15 eV from measured ones on average, but the seven deeper than 0.1 eV were 0.4 off and the worst 1.4; formation energies were 0.5 eV off for Schottky and Frenkel pairs, nearly all in halides, and a like calculation of neutral oxygen vacancies was 0.8 eV off."}}, "run_times": {"this_property": ["Our DFT code, r²SCAN single point (16 atoms, 40 k-points): 11 s on 4 vCPUs (Intel Xeon 6975P-C).", "Our DFT code, HSE06 single point with band energies (16 atoms, 40 k-points, bands at 3 k-points): 47 s on 16 vCPUs (AMD EPYC 9R45).", "Our DFT code, r²SCAN single point with band energies (16 atoms, 135 k-points, bands at 4 k-points): 17 s on 4 vCPUs (Intel Xeon 6975P-C).", "Our DFT code, r²SCAN DFPT Γ-point phonons, permittivity and Born charges with their ground state (16 atoms, 64 k-points, further k-points of its own for the field's response): 5 s on one H100 GPU.", "pydefect, finite-size charge corrections, 15 runs: 2 s each on 4 vCPUs, summing to 30 s.", "Its runs, timed or not, include those on the perfect crystal, and any on an element, but not those behind its hull of competing phases."]}}